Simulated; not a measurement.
{"formula": "C14H18N2Ni2O14", "space_group": "P-1", "property": "magnetic ground state among collinear orders", "method": {"name": "r²SCAN+U+rVV10 (U = 2.4 eV on Ni)", "program": "dft", "known_error": "On oxides and halides with a U in our tests, it told rightly whether a magnet has a net moment or is an antiferromagnet in 158 of 184, missed measured ordered moments by 0.3 μB on average, and gave an order to 10 of 11 that really have none. Its competing phases and elements may have used any of our builds. Put on one zero, their energies agreed within 0.13 meV per atom in nine of ten, but about one magnetic run in fifty ended in another state."}, "notes": ["The moments are spins alone, and a site's is that within a sphere whose radius is about 0.4 of its atom's shortest bond.", "A label such as O7 counts that element's sites, in the structure's order.", "In our tests on oxides of divalent Mn or Ni, the gap in r²SCAN with a U was mostly too narrow, by up to 1.8 eV."], "caution": "Some of these results are doubtful; see the notes after them.", "values": {"magnetic_order": "antiferromagnetic", "kind_of_order_is_decided_in_this_method": true, "net_moment_μB_per_formula_unit": 0.0, "site_moments_μB": {"N": [0.03, -0.03], "Ni": [1.7, -1.7], "O7": [0.03, -0.03]}, "list_of_orders": [{"order": "the ground state's order (spins opposed in all of the Ni–Ni pairs at 4.97 Å, all at 5.06 Å and all at 6.63 Å)", "energy_meV_per_magnetic_atom": -0.7}, {"order": "spins opposed in none of the Ni–Ni pairs at 4.97 Å, all at 5.06 Å and none at 6.63 Å", "energy_meV_per_magnetic_atom": -0.7}, {"order": "spins opposed in all of the Ni–Ni pairs at 4.97 Å, none at 5.06 Å and none at 6.63 Å", "energy_meV_per_magnetic_atom": -0.6}, {"order": "spins opposed in none of the Ni–Ni pairs at 4.97 Å, none at 5.06 Å and all at 6.63 Å", "energy_meV_per_magnetic_atom": -0.5}, {"order": "parallel spins", "energy_meV_per_magnetic_atom": 0}]}, "structure": {"cell": {"a": 7.171, "b": 7.906, "c": 9.242, "alpha": 97.19, "beta": 101.98, "gamma": 115.99}, "sites": [["N", "2i", 0.1719, 0.0687, 0.44], ["H", "2i", 0.0025, 0.1868, 0.7293], ["H", "2i", 0.1885, 0.0228, 0.8951], ["H", "2i", 0.2263, 0.6956, 0.5318], ["H", "2i", 0.3165, 0.315, 0.6188], ["H", "2i", 0.3183, 0.5952, 0.4225], ["H", "2i", 0.3356, 0.4921, 0.985], ["H", "2i", 0.3861, 0.8516, 0.3397], ["H", "2i", 0.4197, 0.1674, 1.0011], ["H", "2i", 0.5011, 0.9236, 0.2113], ["Ni", "2i", 0.3967, 0.1798, 0.3251], ["C", "2i", 0.0019, 0.1046, 0.6261], ["C", "2i", 0.0897, 0.4183, 0.0998], ["C", "2i", 0.1015, 0.5789, 0.8928], ["C", "2i", 0.1747, 0.1742, 0.5658], ["C", "2i", 0.1891, 0.4965, 0.9928], ["C", "2i", 0.1892, 0.3241, 0.1968], ["C", "2i", 0.2095, 0.6597, 0.7769], ["O", "2i", 0.0983, 0.6737, 0.6601], ["O", "2i", 0.1329, 0.148, 0.1476], ["O", "2i", 0.3368, 0.1021, 0.8943], ["O", "2i", 0.3426, 0.424, 0.3194], ["O", "2i", 0.3449, 0.721, 0.4825], ["O", "2i", 0.391, 0.9235, 0.2603], ["O", "2i", 0.4096, 0.7054, 0.806]], "relaxed_in": "r²SCAN+U+rVV10 (U = 2.4 eV on Ni)", "starting_structure": "a measured one from the Crystallography Open Database"}, "ground_state": {"method": "r²SCAN+U+rVV10", "program": "dft", "energy_above_hull_meV_per_atom": 135}, "notes_on_the_results": {"notes": ["By their coarse meshes of k-points, the list's energies can be several meV off.", "The lowest orders that were compared lie within 1 meV per magnetic atom of each other, so in this method the crystal would order only below about 10 K, if at all, unless other pairs of spins couple more strongly.", "Spins are opposed in all of the Ni–Ni pairs at 4.97 Å and in all at 5.06 Å. The spins form alternating (001) layers, 3.1 to 5.7 Å apart.", "This is the lowest state found from 17 collinear starts. The list's distances and energies, per Ni, are from rougher runs with fewer k-points, on the structure relaxed from parallel spins. With the full k-points, and relaxed only where that promised a gain, this state lies 0.7 meV per Ni below parallel spins. Relaxing this order promised next to no gain, so its structure is the one to which the parallel start relaxed. The list leaves out further states, from −0.5 up."]}}